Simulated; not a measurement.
{"step": "a step that breaks Hf1–O226, Hf6–O80, Hf10–O210 and O226–H228 and forms Hf3–O226, Hf6–O226, Hf20–O80, Hf23–O71, Hf35–O226 and O77–H228, which the search gave in place of Hf–O + H₂O → Hf–OH + H–O", "site": "one of the stack's own Hf–O bonds", "place": "2.1 Å into the amorphous HfO₂ from interface 1, amorphous HfO₂ under amorphous SiO₂", "stack": "amorphous HfO₂ on amorphous SiO₂", "model": "The clean cell has 225 atoms and is 11.0 × 11.0 Å in the plane. It repeats 12 Å of amorphous HfO₂ and 12 Å of amorphous SiO₂, with no vacuum. The periodic stack has 12 Å of amorphous HfO₂ and 12 Å of amorphous SiO₂, with two abrupt interfaces and no hydrogen. Both glasses were melted and quenched together, with walls to keep their cations from mixing, on the learned potential NEP89, and then annealed on the learned potential PET-MAD, while a restraint kept the layers from polarising along the normal. This one was chosen from 12 that r²SCAN relaxed, by their energies, gaps, built-in fields and odd coordinations. r²SCAN aged it by keeping whichever of 441 local disturbances lowered it, and relaxed its atoms and its period at a fixed area. It is one model of many possible local structures.", "method": "Plane-wave PAW DFT in our DFT code, with waves that fade out about a cutoff of 510 eV and end at 561, the one k-point (¼, ¼, ¼) and 0.01 eV of Gaussian smearing. A model of springs sketched routes for this step, with its possible partners and the sides from which they meet. PET-MAD and another learned potential followed those, and proposed 4 routes. The meta-GGA r²SCAN took a single point at each one's top, and relaxed the ends of each, with all atoms free in a fixed lattice. It ran a climbing-image nudged elastic band of five inner images on 1 of them. The screened hybrid HSE06 then relaxed that route's ends and band again. The values in the double range-separated hybrid HISS are single points on HSE06's structures. The values in r²SCAN+rVV10 and the GGA RPBE are single points on r²SCAN's structures. The periodic images of each stage's fitted dipole are removed by this study's own model of layered dielectrics. Every functional's start, top and end were solved with a search for lower electronic states. This is one step at one site of one model, and another mechanism can be lower. The energies have no vibrations, tunnelling or temperature.", "known_errors": "Against 10 measured activation energies of H₂'s reaction with dangling bonds and of the H's loss, with zero-point terms, HSE06 was 0.35 eV off on average (16% of their size). That missed our marks, but beat predicting no change between like cases. The others' mean misses were: HISS 0.36 eV (17%), r²SCAN 0.39 eV (18%). At the Si and Ge of a channel, its barriers counted from H₂ in the gas were on average 0.33 eV too low (21%), and its energies to free an H atom 0.48 eV too high (18%). Some of the measured barriers count from H₂ dissolved in the oxide, which could move that first error by 0.1 eV (6%) either way. Those are all in Si, SiGe, SiC or SiO₂, and no other material's, passivant's or step's energy was checked. In 162 cases drawn at random, a wider search from another seed found a top over 0.1 eV lower in r²SCAN for 11, by up to 1.05 eV (65% of its barrier). In 124 cases, VASP's r²SCAN barrier on the same structures differed by 0.01 eV on average (0.9%).", "notes": ["The path was begun for the named step, so a more direct one between these ends can be much lower.", "In HSE06 and r²SCAN the step between the relaxed ends differs from its name, as O77–H228 also forms and O191–H228 is parted at both ends.", "In HSE06 and r²SCAN no part of the molecule ends on the bond's own O191."], "conventions": "The reaction energy is the end's less the start's. Each is this route's own local minimum, with the reactants or the products side by side, and their lowest form can lie well under it. Atoms keep their numbers in the clean stack, but for added ones and the site's own H, which follow those, and z runs across the layers. Each near atom is given in one periodic image, so a bond may cross the cell's edge. An IAO charge is an atom's charge in our DFT code's intrinsic atomic orbitals.", "bonds_in_HSE06": {"broken": ["Hf1–O226", "Hf6–O80", "Hf10–O210", "O226–H228"], "formed": ["Hf3–O226", "Hf6–O226", "Hf20–O80", "Hf23–O71", "Hf35–O226", "O77–H228"]}, "barrier_eV": {"HSE06": 2.34, "HISS": 2.56, "r²SCAN": 2.28, "r²SCAN+rVV10": 2.28, "RPBE": 2.0}, "reverse_barrier_eV": {"HSE06": 0.83, "HISS": 1.02, "r²SCAN": 0.82, "r²SCAN+rVV10": 0.85, "RPBE": 0.42}, "reaction_energy_eV": {"HSE06": 1.5, "HISS": 1.54, "r²SCAN": 1.46, "r²SCAN+rVV10": 1.43, "RPBE": 1.59}, "eV over the neutral site alone and H₂O in the gas": {"start": {"HSE06": -0.18, "HISS": -0.3, "r²SCAN": -0.45, "r²SCAN+rVV10": -0.73, "RPBE": 0.54}, "top": {"HSE06": 2.15, "HISS": 2.26, "r²SCAN": 1.83, "r²SCAN+rVV10": 1.55, "RPBE": 2.54}, "end": {"HSE06": 1.32, "HISS": 1.24, "r²SCAN": 1.01, "r²SCAN+rVV10": 0.7, "RPBE": 2.12}}, "agreement_of_the_functionals": {"spread_of_the_barrier": "0.56 eV, or 24% of HSE06's barrier", "all_give_the_reaction_energy_one_sign": true}, "paths": {"HSE06": {"distance_along_it_angstrom": [0.0, 2.4, 5.86, 9.07, 13.14, 16.47, 19.18], "uncorrected_energy_eV": [0.0, 0.03, 1.11, 1.65, 2.08, 2.33, 1.53], "lengths_angstrom": {"Hf1–O226": [2.27, 2.31, 3.3, 3.55, 3.85, 3.56, 3.37], "Hf3–O226": [4.59, 4.48, 3.6, 3.17, 2.26, 2.29, 2.27], "Hf6–O80": [2.12, 2.12, 2.14, 3.15, 3.9, 3.5, 3.06], "Hf6–O191": [2.34, 2.38, 2.34, 3.32, 3.46, 2.68, 2.32], "Hf6–O226": [4.73, 4.44, 2.41, 2.15, 2.06, 2.07, 2.11], "Hf10–O210": [2.25, 2.29, 3.65, 3.54, 3.37, 3.57, 3.74], "Hf20–O80": [3.28, 3.32, 3.23, 2.16, 2.09, 2.1, 2.13], "Hf23–O71": [3.43, 3.36, 3.51, 3.33, 3.29, 3.14, 2.35], "Hf35–O226": [4.45, 4.21, 3.66, 3.32, 3.21, 2.38, 2.31], "O77–H228": [6.11, 6.07, 4.94, 3.52, 2.34, 1.27, 0.98], "O191–H228": [3.58, 3.66, 2.98, 1.45, 0.97, 1.17, 2.45], "O226–H228": [0.98, 0.97, 0.97, 1.01, 2.49, 3.23, 4.3]}}, "r²SCAN": {"distance_along_it_angstrom": [0.0, 1.47, 3.7, 7.64, 11.62, 14.81, 17.83], "uncorrected_energy_eV": [0.0, 0.06, 0.06, 1.48, 1.82, 2.28, 1.48], "lengths_angstrom": {"Hf1–O226": [2.28, 2.29, 2.31, 3.22, 3.8, 3.55, 3.33], "Hf3–O226": [4.56, 4.42, 4.43, 3.17, 2.43, 2.28, 2.25], "Hf6–O80": [2.12, 2.12, 2.12, 2.45, 3.84, 3.5, 3.02], "Hf6–O191": [2.34, 2.37, 2.37, 2.48, 3.42, 2.62, 2.32], "Hf6–O226": [4.68, 4.36, 4.33, 2.22, 2.12, 2.08, 2.12], "Hf10–O210": [2.26, 2.34, 2.34, 3.54, 3.36, 3.57, 3.77], "Hf20–O80": [3.27, 3.28, 3.29, 2.68, 2.08, 2.11, 2.14], "Hf23–O71": [3.44, 3.35, 3.34, 3.43, 3.32, 3.17, 2.37], "Hf35–O226": [4.42, 4.2, 4.15, 3.32, 3.36, 2.39, 2.3], "O77–H228": [6.04, 5.01, 6.07, 4.03, 3.16, 1.29, 0.98], "O191–H228": [3.52, 2.54, 3.38, 1.82, 1.04, 1.16, 2.45], "O226–H228": [0.98, 0.97, 0.97, 0.96, 1.4, 3.24, 4.32]}}}, "hydrogen's_vibrations_in_r²SCAN": {"moving_atoms_with_all_others_held": ["H228"], "harmonic_modes_per_cm": {"start": [636, 1306, 3308], "top": ["359i", 1381, 1496], "end": [844, 992, 3405]}, "zero_point_energy_to_add_eV": {"barrier": {"H": -0.147, "D": -0.104}, "reverse_barrier": {"H": -0.147, "D": -0.104}, "reaction_energy": {"H": -0.001, "D": 0.0}}}, "rates": {"about": "Estimates as (kT/h) exp(−barrier/kT), with any zero-point term above, and with no entropy or tunnelling. They are for atoms that already lie as at that end, so the supply of a reactant isn't in them. A barrier under 0.15 eV has none, nor has a path with no top between its ends, or an end that is held or that lies over a dip. The isotope ratio is from the harmonic partition functions of the modes above. An error of 0.1 eV is a factor of 18 at 125 °C, and of 6 at 400 °C.", "forward at 125 °C": {"log10_per_second": {"HSE06": -14.8, "HISS": -17.6, "r²SCAN": -14.1, "r²SCAN+rVV10": -14.1, "RPBE": -10.5}, "spread_in_decades": 7.1, "rate_over_that_with_D_for_every_moving_H": 3.9}, "forward at 400 °C": {"log10_per_second": {"HSE06": -3.3, "HISS": -4.9, "r²SCAN": -2.8, "r²SCAN+rVV10": -2.8, "RPBE": -0.7}, "spread_in_decades": 4.2, "rate_over_that_with_D_for_every_moving_H": 2.4}, "reverse at 125 °C": {"log10_per_second": {"HSE06": 4.3, "HISS": 1.9, "r²SCAN": 4.4, "r²SCAN+rVV10": 4.0, "RPBE": 9.5}, "spread_in_decades": 7.6, "rate_over_that_with_D_for_every_moving_H": 3.8}, "reverse at 400 °C": {"log10_per_second": {"HSE06": 8.0, "HISS": 6.6, "r²SCAN": 8.1, "r²SCAN+rVV10": 7.9, "RPBE": 11.1}, "spread_in_decades": 4.5, "rate_over_that_with_D_for_every_moving_H": 2.4}}, "electrons_in_HSE06": {"gap of amorphous HfO₂, eV": 5.55, "start": {"iao_charges": {"O226": -0.7, "H227": 0.41, "H228": 0.39, "Hf6": 1.58, "O191": -0.87}}, "top": {"iao_charges": {"O226": -0.73, "H227": 0.41, "H228": 0.35, "Hf6": 1.53, "O191": -0.84}}, "end": {"iao_charges": {"O226": -0.72, "H227": 0.41, "H228": 0.38, "Hf6": 1.57, "O191": -0.89}}}, "ends_in_HSE06": {"start": [{"atom": "O226", "bonds_angstrom": {"H227": 0.975, "H228": 0.977, "Hf1": 2.272}, "bond_angles_degrees": [108.6, 115.8, 127.1]}, {"atom": "H227", "bonds_angstrom": {"O226": 0.975}}, {"atom": "H228", "bonds_angstrom": {"O226": 0.977}}, {"atom": "Hf6", "bonds_angstrom": {"O107": 2.058, "O171": 2.117, "O77": 2.12, "O80": 2.12, "O98": 2.147, "O119": 2.203, "O191": 2.344}}, {"atom": "O191", "bonds_angstrom": {"Si153": 1.609, "Hf24": 2.119, "Hf6": 2.344}, "bond_angles_degrees": [97.8, 118.0, 136.4]}], "end": [{"atom": "O226", "bonds_angstrom": {"H227": 0.967, "Hf6": 2.107, "Hf3": 2.265, "Hf35": 2.305}, "bond_angles_degrees": [94.1, 105.7, 108.4, 108.5, 114.7, 122.6]}, {"atom": "H227", "bonds_angstrom": {"O226": 0.967}}, {"atom": "H228", "bonds_angstrom": {"O77": 0.975}}, {"atom": "Hf6", "bonds_angstrom": {"O107": 2.01, "O119": 2.038, "O226": 2.107, "O98": 2.14, "O171": 2.184, "O77": 2.299, "O191": 2.324}}, {"atom": "O191", "bonds_angstrom": {"Si153": 1.635, "Hf24": 2.151, "Hf6": 2.324}, "bond_angles_degrees": [113.7, 115.6, 128.7]}]}, "near_atoms_in_HSE06_angstrom": {"start": {"H228": [-4.7, -1.17, 1.54], "O191": [-1.35, -0.22, 0.67], "O77": [0.79, -0.4, -1.02], "Si153": [-1.04, -1.5, 1.58], "Hf6": [-1.23, -0.48, -1.66], "Hf23": [1.83, -1.44, 0.35], "O180": [-0.08, -2.47, 0.69], "O161": [2.11, 0.08, 1.56], "O195": [0.76, 2.35, -0.55], "Hf24": [-0.96, 1.86, 0.75], "Hf33": [1.51, 1.15, -2.38], "O58": [-0.04, -1.06, 2.82], "O107": [-0.38, 0.74, -3.09], "O80": [-1.87, 1.47, -1.1], "O226": [-4.99, -0.31, 1.19], "O98": [-2.01, -2.34, -0.93], "H227": [-5.23, 0.27, 1.94], "O215": [3.05, 1.12, -1.0], "O119": [-0.15, -2.06, -2.74], "O164": [-2.29, -2.14, 2.4], "O47": [3.82, -1.57, -0.01], "Hf10": [3.0, 2.96, -0.01], "Hf20": [-0.01, 4.16, -1.36], "O171": [-2.5, -1.14, -3.22], "Hf3": [-3.36, 2.45, -2.09], "Hf1": [4.86, 0.07, -0.74], "O43": [-4.77, -1.89, -1.07], "Si154": [-3.35, 1.63, 3.14], "O206": [-3.03, 0.09, 3.36], "Hf35": [-4.45, -0.73, -3.2], "O79": [-4.33, 0.68, -1.72], "O71": [3.74, -4.13, 1.27], "O210": [4.89, 1.77, 0.34], "O209": [-4.87, -2.89, 1.92], "Hf19": [5.16, -3.16, 0.2], "O44": [-4.93, 1.87, 2.97]}, "top, those over 0.1 Å from the start": {"H228": [0.0, 0.0, 0.0], "O191": [-0.97, 0.03, 0.65], "O77": [0.8, -0.35, -0.93], "Si153": [-0.97, -1.29, 1.68], "Hf6": [-1.15, -0.71, -1.91], "Hf23": [1.85, -1.59, 0.45], "O180": [-0.14, -2.37, 0.79], "O161": [2.02, 0.06, 1.51], "O195": [0.7, 2.52, -0.34], "Hf24": [-1.07, 2.23, 1.11], "O58": [0.0, -1.02, 2.98], "O107": [-0.47, 0.81, -3.01], "O80": [-1.68, 2.58, -0.84], "O226": [-2.87, 0.34, -1.43], "H227": [-3.32, 0.08, -0.62], "O215": [3.04, 1.45, -0.95], "O119": [-0.12, -2.16, -2.82], "O164": [-2.44, -1.51, 2.28], "Hf10": [2.67, 3.26, -0.01], "Hf20": [-0.27, 4.05, -1.39], "O171": [-2.53, -1.35, -3.36], "Hf1": [4.62, 0.21, -0.8], "O43": [-4.72, -1.71, -1.02], "Si154": [-3.58, 1.66, 3.35], "O206": [-4.01, 0.13, 3.56], "Hf35": [-4.4, -0.53, -3.03], "O79": [-4.97, 1.13, -1.93], "O71": [3.68, -4.05, 1.13], "O210": [5.47, 1.16, 0.71], "O209": [-4.73, -3.29, 1.89], "Hf19": [5.24, -3.07, 0.2], "O44": [-4.9, 2.61, 3.32]}, "end, those over 0.1 Å from the start": {"H228": [1.06, 0.24, -0.23], "O191": [-1.23, -0.12, 0.56], "O77": [1.02, -0.37, -0.99], "Si153": [-1.01, -1.39, 1.56], "Hf6": [-1.15, -0.61, -1.71], "Hf23": [2.01, -1.89, 0.62], "O161": [1.97, -0.04, 1.42], "O195": [0.72, 2.36, -0.37], "Hf24": [-1.08, 1.98, 1.0], "Hf33": [1.53, 1.24, -2.49], "O58": [-0.11, -0.98, 2.89], "O107": [-0.43, 0.77, -2.99], "O80": [-1.69, 2.3, -0.96], "O226": [-3.05, 0.27, -1.49], "H227": [-3.48, 0.08, -0.64], "O215": [3.09, 1.48, -1.02], "O164": [-2.37, -1.88, 2.3], "O47": [3.88, -1.44, -0.03], "Hf10": [2.65, 3.22, -0.04], "Hf20": [-0.4, 3.97, -1.24], "O171": [-2.45, -1.32, -3.32], "Hf3": [-3.47, 2.42, -2.05], "Hf1": [4.62, 0.19, -1.01], "O43": [-4.72, -1.78, -1.05], "Si154": [-3.57, 1.59, 3.28], "O206": [-3.61, 0.03, 3.54], "Hf35": [-4.34, -0.6, -3.19], "O79": [-5.07, 1.11, -2.31], "O71": [3.45, -3.62, 1.27], "O210": [5.73, 1.12, 0.33], "O209": [-4.94, -3.08, 1.98], "Hf19": [5.23, -3.0, 0.21], "O44": [-5.06, 2.16, 3.15]}}, "other_routes_in_r²SCAN": ["Its end relaxed to the start's bonds, or most of the way.", "Its end relaxed to the start's bonds, or most of the way.", "Its end relaxed to quite another structure."], "run_times": ["r²SCAN relaxation in our DFT code (225 atoms): 109 s on 16 vCPUs (AMD EPYC).", "r²SCAN single point with a search for lower states in our DFT code, 4 runs (225 to 228 atoms): 203 to 935 s each on 16 vCPUs (AMD EPYC, Intel Xeon).", "sketches of the reaction's routes from a model of springs: 2 s on 2 vCPUs (AMD EPYC).", "searches for saddles and their ends with a learned potential, and not DFT (228 atoms): 65 s on one shared H100.", "r²SCAN single point in our DFT code, 4 runs (228 atoms): 60 to 148 s each on 16 vCPUs (AMD EPYC, Intel Xeon).", "r²SCAN relaxation of a reaction's end in our DFT code, 8 runs (228 atoms): 177 to 2,267 s each on 16 vCPUs (AMD EPYC 9755, Intel Xeon, Intel Xeon 6975P-C).", "search of the reaction's routes with the learned potential PET-MAD (228 atoms): 873 s on 16 vCPUs (AMD EPYC).", "r²SCAN elastic band in our DFT code (228 atoms): 2,243 s on 16 vCPUs (Intel Xeon).", "HSE06 relaxation in our DFT code (225 atoms): 633 s on 16 vCPUs (AMD EPYC).", "HSE06 single point with a search for lower states in our DFT code (225 atoms): 48 s on one H200.", "HSE06 relaxation of a reaction's end in our DFT code, 2 runs (228 atoms): 756 to 1,008 s each on 16 vCPUs (Intel Xeon).", "HSE06 elastic band in our DFT code (228 atoms): 185 s on one H100.", "HSE06 single point with a search for lower states in our DFT code (228 atoms): 1,054 s on 32 vCPUs (AMD EPYC).", "HSE06 single point with a search for lower states in our DFT code, 2 runs (228 atoms): 48 s each on one H100.", "HISS single point with a search for lower states in our DFT code, 3 runs (228 atoms): 64 to 65 s each on one H100.", "HISS single point with a search for lower states in our DFT code (225 atoms): 75 s on one H200.", "RPBE single point with a search for lower states in our DFT code, 4 runs (225 to 228 atoms): 91 to 172 s each on 16 vCPUs (AMD EPYC, Intel Xeon).", "r²SCAN+rVV10 single point with a search for lower states in our DFT code, 4 runs (225 to 228 atoms): 117 to 294 s each on 16 vCPUs (AMD EPYC, Intel Xeon).", "r²SCAN displacements of hydrogen in our DFT code, 3 runs (228 atoms): 292 to 1,011 s each on 16 vCPUs (Intel Xeon)."]}